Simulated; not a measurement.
{"formula": "Sr2SiN2", "space_group": "Cmce", "property": "relaxed structure and formation energy", "method": {"name": "r²SCAN", "program": "dft", "known_error": "On compounds other than oxides and halides in our tests, it missed measured formation enthalpies by 0.06 eV per atom and volumes by 1.6% on average. Its competing phases and elements may have used any of our builds. Put on one zero, their energies agreed within 0.13 meV per atom in nine of ten, but about one magnetic run in fifty ended in another state."}, "notes": ["A learned potential took the relaxation's first steps, and DFT finished it. No distortion of lower symmetry was looked for, except any that an order of spins or orbitals brings, so the crystal may be unstable against one.", "The hull is built from a list of measured and predicted phases of these elements, in the same method. Most of those were relaxed by a learned potential and then loosely by DFT, which in a few left the potential's cell as it was.", "A label such as Sr1 counts that element's sites, in the structure's order.", "The formation energy is relative to fcc Sr (ferromagnetic in r²SCAN, unlike the real metal; the moments lower that metal by about 8 meV per Sr atom), diamond Si and N₂ molecules.", "Our list of phases has no other structure of this formula, so none was compared."], "caution": "Some of these results are doubtful; see the notes after them.", "values": {"formation_energy_eV_per_atom": -1.017, "energy_above_hull_meV_per_atom": 108, "cohesive_energy_eV_per_atom": 4.58, "band_gap_eV": 0.0, "states_at_fermi_level_per_eV_per_atom": 0.05, "unenhanced_sommerfeld_coefficient_mJ_per_K2_per_mol_of_atoms": 0.12, "density_g_per_cm3": 4.22, "volume_Å3_per_atom": 18.21, "magnetic_order": "none", "dimensions_of_bonding": 3, "is_polar": false, "nearest_neighbours_Å": {"Si–N": 1.71, "Sr–N": 2.58}, "neighbours": {"Sr1": "5 N at 2.58 to 2.77 Å [SrN₅ square pyramid]", "Sr2": "5 N at 2.59 to 2.72 Å", "Si": "2 N at 1.71 and 1.73 Å (119° apart)", "N1": "1 Si at 1.73 Å and 5 Sr at 2.59 to 2.73 Å", "N2": "1 Si at 1.71 Å and 5 Sr at 2.58 to 2.77 Å"}, "shortest_distances_of_other_pairs_Å": {"Sr–Si": 3.04, "Si–Si": 3.29, "Sr–Sr": 3.52}, "lowest_mixture_of_other_formulas": [{"formula": "Sr5Si2N6", "space_group": "C2/c", "share_of_atoms": 0.65, "formation_energy_eV_per_atom": -1.197, "structure_is_from": "the Materials Project"}, {"formula": "SrSiN2", "space_group": "P2_1/c", "share_of_atoms": 0.2, "formation_energy_eV_per_atom": -1.391, "structure_is_from": "the Materials Project"}, {"formula": "Sr2Si", "space_group": "Pnma", "share_of_atoms": 0.15, "formation_energy_eV_per_atom": -0.463, "structure_is_from": "the Materials Project"}], "energy_above_that_mixture_meV_per_atom": 108}, "structure": {"cell": {"a": 5.412, "b": 11.202, "c": 12.011}, "sites": [["Sr", "8f", 0, 0.053, 0.1408], ["Sr", "8f", 0, 0.1424, 0.5688], ["Si", "8f", 0, 0.2353, 0.3278], ["N", "8f", 0, 0.0847, 0.36], ["N", "8f", 0, 0.1629, 0.9342]], "relaxed_in": "r²SCAN", "before_relaxation": {"source": "a guess, made by putting other elements into another crystal's structure, and relaxing or resizing it with learned potentials", "space_group": "Cmce", "cell": {"a": 5.395, "b": 11.314, "c": 12.071}, "sites": [["Sr", "8f", 0, 0.0534, 0.1414], ["Sr", "8f", 0, 0.1413, 0.5689], ["Si", "8f", 0, 0.2343, 0.3276], ["N", "8f", 0, 0.0851, 0.3596], ["N", "8f", 0, 0.1617, 0.9299]]}}, "notes_on_the_results": {"notes": ["The states at the Fermi level are averaged over about 0.1 eV. Its bands overlap so little that this average may be what gives it most of them, so they and the Sommerfeld coefficient are only rough.", "Through its 5 N, each Sr shares edges with 7 Sr, and corners with 6 Sr (Sr–N–Sr 80 to 173°). That count leaves out Si.", "The relaxed crystal is itself among the listed phases, one built by analogy with a form of Sr₂GeN₂.", "No moments survive from a start with parallel spins.", "It has no gap, as the valence and conduction bands overlap, by at least 0.05 eV.", "Its bands, in r²SCAN, touch or overlap only slightly, and that functional can close a real gap."]}, "run_times": {"relaxation_and_ground_state": ["The learned potential PET-MAD, first guess at the structure, which DFT may not use (20 atoms): 12 s on 4 vCPUs (AMD EPYC).", "r²SCAN single point, 2 runs (20 atoms): 17 s (120 k-points, light settings) and 25 s (24 k-points, spin-polarised) on 4 vCPUs (AMD EPYC).", "r²SCAN single point, 2 runs (20 atoms): 10 s (120 k-points, spin-polarised, light settings) and 12 s (240 k-points) on 16 vCPUs (AMD EPYC).", "r²SCAN relaxation (20 atoms, 147 k-points, 5 steps): 14 s on 16 vCPUs (AMD EPYC).", "r²SCAN single point with band energies, 3 runs (20 atoms, 144 k-points): from 11 s (bands at 42 k-points) to 18 s (bands at 134 k-points) on 16 vCPUs (AMD EPYC), summing to 45 s.", "Together these used 25 vCPU-minutes."]}}